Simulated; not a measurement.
{"formula": "FePt5", "space_group": "Amm2", "property": "magnetic ground state among collinear orders", "method": {"name": "r²SCAN", "program": "dft", "known_error": "On metals of V to Ni other than oxides and halides in our tests, it told rightly whether a magnet has a net moment or is an antiferromagnet in 82 of 96, made strong magnets' net moments 14% too large on average, and gave moments to 13 of 22 that have no magnetic order. Its competing phases and elements may have used any of our builds. Put on one zero, their energies agreed within 0.13 meV per atom in nine of ten, but about one magnetic run in fifty ended in another state."}, "notes": ["The moments are spins alone, and a site's is that within a sphere whose radius is about 0.4 of its atom's shortest bond.", "A label such as Pt1 counts that element's sites, in the structure's order.", "The values with spin–orbit coupling rest on a further run, with no atom moved and the spins started along c. All the others leave it out.", "Moments that are too large can reverse the polarisation's sign, as they do in iron.", "r²SCAN puts the magnetic metals Cr, Fe and Co too low in energy beside many of their compounds, so one that has been made can seem unstable, most of all where that element is among its competing phases.", "In our tests r²SCAN made most magnetic metals' net moments too large, a few by over half. A weak moment can be several times too large, and even a large one may not be real."], "caution": "Some of these results are doubtful; see the notes after them.", "values": {"magnetic_order": "ferromagnetic", "kind_of_order_is_decided_in_this_method": true, "net_moment_μB_per_formula_unit": 5.19, "magnetisation_T": 0.67, "site_moments_μB": {"Fe": 3.49, "Pt1": 0.39, "Pt2": 0.39, "Pt3": 0.34, "Pt4": 0.37, "Pt5": 0.33}, "spin_polarisation_at_fermi_level_percent": -21, "with_spin_orbit": {"sizes_of_spin_moments_μB": {"Fe": 3.46, "Pt": 0.31}, "net_spin_moment_μB_per_formula_unit": 4.86}, "without_it_on_the_same_k_points": {"sizes_of_spin_moments_μB": {"Fe": 3.48, "Pt": 0.36}, "net_spin_moment_μB_per_formula_unit": 5.14}, "list_of_orders": [{"order": "parallel spins", "energy_meV_per_magnetic_atom": 0}, {"order": "spins opposed in none of the Fe–Fe pairs at 2.75 Å, none at 4.59 Å and half at 7.24 Å", "energy_meV_per_magnetic_atom": 7.2}, {"order": "spins opposed in none of the Fe–Fe pairs at 2.75 Å, none at 4.59 Å and all at 7.24 Å", "energy_meV_per_magnetic_atom": 15.8}, {"order": "spins opposed in none of the Fe–Fe pairs at 2.75 Å, all at 4.59 Å and all at 7.24 Å", "energy_meV_per_magnetic_atom": 54}, {"order": "spins opposed in all of the Fe–Fe pairs at 2.75 Å, none at 4.59 Å and half at 7.24 Å", "energy_meV_per_magnetic_atom": 137}]}, "structure": {"cell": {"a": 4.589, "b": 2.755, "c": 14.221}, "sites": [["Fe", "2a", 0, 0, 0], ["Pt", "2a", 0, 0, 0.3384], ["Pt", "2a", 0, 0, 0.6581], ["Pt", "2b", 0.5, 0, 0.1129], ["Pt", "2b", 0.5, 0, 0.4475], ["Pt", "2b", 0.5, 0, 0.7799]], "relaxed_in": "r²SCAN", "starting_structure": "a calculated one from the Alexandria database"}, "ground_state": {"method": "r²SCAN", "program": "dft", "energy_above_hull_meV_per_atom": 91}, "notes_on_the_results": {"notes": ["By their coarse meshes of k-points, the list's energies can be several meV off.", "The polarisation is averaged over about 0.1 eV, and is negative since it favours the minority spin.", "The crystal lies 91 meV per atom above another structure of this formula, one from OQMD in space group Cmmm.", "This is the lowest state found from 11 collinear starts. The list's distances and energies, per Fe, are from rougher runs with fewer k-points, on the structure relaxed from parallel spins. With the two compared states relaxed and with the full k-points, the best other state of short period (spins opposed in none of the pairs at 2.75 Å, none at 4.59 Å and all at 7.24 Å) lies 12.4 meV per Fe higher. An order that turns over less often, as with two layers up and two down, or unevenly, as with one spin in four, lies closer to parallel spins, at +6.6 meV per Fe with the full k-points, but isn't counted as the best other state. The list leaves out further states, from +71 up."]}}